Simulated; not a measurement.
{"fragment": "Rh(CH3C(O)CC(CH3)O)(CO)2", "formula": "RhC7H6O4", "face": "RhAl(110)", "about": "Part of a network of reactions for the thermal atomic layer deposition of RhAl on itself. The slab was cut from the crystal at rev-vdW-DF2's lattice (a = 2.990 Å), and is 6.4 Å thick, with its lowest 50% of atoms held and Al and Rh outermost. In rev-vdW-DF2 it had the lowest surface energy of 8 endings of 5 low-index faces that aren't polar, each in its smallest cell, at chemical potentials midway between those of the film's equilibria with its two neighbouring solids. In rev-vdW-DF2's tests of this slab with Cl, CO and an adatom, a finer k-mesh than the energies' moved an energy of adsorption by up to 0.04 eV (2.3%), a wider cell (where the site was the same) by 0.009 eV (0.5%), and more held layers by 0.06 eV (3.7%), where the percentages are of those energies' mean size.", "method": "Plane-wave PAW DFT. rev-vdW-DF2 made the structures and vibrations, from starts that learned potentials proposed, and r²SCAN+rVV10, optB88-vdW and RPBE are single points on those structures. optB88-vdW is close kin to rev-vdW-DF2, so their agreement shows little, and RPBE has no dispersion, so it binds large fragments too weakly. A star marks what is adsorbed. Each fragment is alone in its cell on a clean face, where a film that grows is crowded and rough. Energies are electronic, with no zero-point energy unless they say so. The slab is Al56Rh56, with its lowest 56 atoms held, in a cell of 1.77 nm² by 25 Å, with a dipole correction. Its k-mesh is 2×2 shifted for structures and 2×2 shifted for energies, which are extrapolated from a Gaussian smearing of 0.2 eV. Each energy had a search for lower electronic states. rev-vdW-DF2's also tested for a magnet, and the other methods have spin only where it found one. Free molecules and solids were relaxed in rev-vdW-DF2 too, in cells and meshes of their own, and each method has one cutoff for them and the slab. Atoms count as bonded within 1.22 times the sum of their covalent radii plus 0.1 Å, and hollows of different stacking aren't told apart. Wavenumbers are with the slab held still, so by the reduced mass the stretch of a bond to one of its atoms is too low, by up to about half where that atom is much the lighter.", "search": "The learned potential PET-MAD relaxed 112 starts, which were made by docking it at random sites. It then tried 96 changes to the lowest. Another learned potential relaxed 144 more starts. DFT relaxed 4 of the proposed structures.", "known_errors": ["Against 9 binding energies of H, O and small molecules on Ru, Rh and Ir, derived from measurements, the mean absolute error was 0.33 eV (29% of the mean size) in rev-vdW-DF2, 0.49 (43%) in r²SCAN+rVV10, 0.33 (29%) in optB88-vdW and 0.29 (25%) in RPBE. In rev-vdW-DF2, all of them were too strong. RPBE's error is mostly that of NH₃ and two alkanes, which it binds too weakly or not at all. In rev-vdW-DF2, 7 differences between them of over 0.2 eV (0.61 on average) were 25% off, and 100% had the right sign. So rev-vdW-DF2 missed our pass mark (0.2 eV and 25%, with differences under 50% off and 85% right in sign). Trends between faces are barely tested. No measured case had a halogen, a precursor or a large ligand, or was on Mo or a compound.", "In all 26 whole reactions that were checked against tabulated enthalpies (of metal halides, carbonyls and RuO₄), all four methods put the way from the gaseous precursor to the film too far uphill, by a mean 1.6 to 1.9 eV a molecule (47% to 57% of the mean size). Their spread doesn't show this error, and how it's shared among the steps is unknown.", "A random 75 early fragments were searched again, about three times as hard and from another seed. In rev-vdW-DF2 that found a state over 0.1 eV lower (3% of a mean formation energy) in 6 of them, by at most 0.8 eV. The larger ones among them had had about 50 to 65 starts on PET-MAD, where later ones have 112."], "first_starts_that_became_something_else_on_PET-MAD": {"Rh(CO)2* + CH3C(O)CC(CH3)O*": 9, "Rh(CH3C(O)CC(CH3)O)(CO)* + CO*": 2, "Rh(CH3C(O)C(C(CH3)(O))CO)(CO)*": 1}, "formation_energy_eV": {"reaction": "Rh(solid) + 7 CH4(g) + 4 H2O(g) → Rh(CH3C(O)CC(CH3)O)(CO)2* + 15 H2(g)", "rev-vdW-DF2": 7.11, "r²SCAN+rVV10": 8.12, "optB88-vdW": 6.68, "RPBE": 9.74, "range": "3.06 eV, 39% of their mean size (1.44 eV without RPBE)", "signs": "agree"}, "in_rev-vdW-DF2": {"bonded": "Rh to 1 Al and 2 Rh; O to 1 Al (×2); C to 1 Rh (×2)", "bonds_to_the_slab_Å": {"Rh1–Al(s)": [2.37], "Rh1–Rh(s)": [2.86, 2.87], "O7–Al(s)": [1.83], "C8–Rh(s)": [2.13], "O14–Al(s)": [1.85], "C17–Rh(s)": [2.02]}, "own_bonds_Å": {"Rh1–C6": 2.35, "C2–C6": 1.51, "C6–O7": 1.33, "Rh1–C8": 2.17, "C6–C8": 1.45, "C8–C9": 1.43, "C9–C10": 1.5, "C9–O14": 1.3, "Rh1–C15": 1.89, "C15–O16": 1.16, "Rh1–C17": 2.06, "C17–O18": 1.18}, "bader_charge_e": -1.93, "bader_charges_e": {"Rh1": -0.11, "C2": 0.04, "C6": 0.61, "O7": -1.31, "C8": -0.27, "C9": 0.7, "C10": 0.02, "O14": -1.3, "C15": 0.92, "O16": -1.12, "C17": 0.81, "O18": -1.11}, "work_function_eV": {"clean": 5.02, "with_it": 4.82}, "d_band_centre_of_the_bonded_atoms_when_clean_eV": -1.62, "largest_move_of_a_slab_atom_Å": 0.27, "poses_and_their_eV_above_it_on_the_structures_mesh": [["Rh to 1 Al and 2 Rh; O to 1 Al (×2); C to 1 Rh (×2)", 0.0], ["Rh to 2 Al and 2 Rh; O to 1 Al; C to 1 Al and 1 Rh; C to 1 Rh (×2); O to 1 Al and 1 Rh", 0.11]], "structure_Å": "Rh1 0.00 0.00 2.00; C2 1.84 1.46 4.22; H3 2.48 0.59 4.45; H4 2.39 2.36 4.55; H5 0.91 1.37 4.79; C6 1.63 1.52 2.73; O7 2.76 1.27 2.07; C8 0.50 2.11 2.04; C9 -0.57 2.82 2.68; C10 -0.52 3.42 4.05; H11 -1.13 4.33 4.05; H12 0.50 3.66 4.38; H13 -0.96 2.73 4.79; O14 -1.66 3.10 2.04; C15 0.33 -1.41 3.21; O16 0.55 -2.24 3.99; C17 -2.05 0.01 1.97; O18 -2.78 -0.01 2.90; Al(s) 0.58 -0.78 -0.16; Rh(s) -2.01 0.16 -0.04; Rh(s) 0.49 1.92 -0.08; Al(s) 2.95 1.03 0.27; Al(s) -1.95 2.79 0.24"}, "run_times": ["a search for a fragment's poses with the learned potential PET-MAD (130 atoms): 1,262 s on 16 vCPUs (AMD EPYC).", "relaxations with a learned potential, and not DFT (130 atoms): 42 s on one shared H100.", "rev-vdW-DF2 relaxation of a slab, 5 runs (112 to 130 atoms): 67 to 416 s each on 16 vCPUs (AMD EPYC, Intel Xeon).", "rev-vdW-DF2 single point on a slab, with a search for lower electronic states, 3 runs (112 to 130 atoms): 44 to 496 s each on 16 vCPUs (AMD EPYC, Intel Xeon).", "r²SCAN+rVV10 single point on a slab, with a search for lower electronic states, 2 runs (112 to 130 atoms): 207 to 371 s each on 16 vCPUs (AMD EPYC, Intel Xeon).", "optB88-vdW single point on a slab, with a search for lower electronic states, 2 runs (112 to 130 atoms): 58 to 140 s each on 16 vCPUs (AMD EPYC, Intel Xeon).", "RPBE single point on a slab, with a search for lower electronic states, 2 runs (112 to 130 atoms): 31 to 45 s each on 16 vCPUs (AMD EPYC).", "rev-vdW-DF2 force constants of an adsorbate by finite differences in the DFT code, 3 runs (130 atoms): 858 to 985 s each on 16 vCPUs (AMD EPYC)."]}